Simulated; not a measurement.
{"series": "Added Cl atoms in amorphous InGaZnO₄ (cooled at 3 K/ps)", "what_changes": "the site", "about": "These values are gathered from the members' own records, and the series may have further members that aren't given here. A pair of members is compared in the methods that have both. The methods disagree on it if two put it in opposite orders, each by more than any stated margin, and it's otherwise too close to tell if one is within that margin. Signs are counted likewise. A percentage is null where the mean size is within the margin. Agreement between methods doesn't show that they're right.", "quantities": [{"quantity": "the formation energy at charge −1, in eV", "methods_and_checks": ["Plane-wave PAW DFT in our DFT code, in periodic amorphous cells of about 72 metal atoms that a learned potential quenched and r²SCAN relaxed. r²SCAN found the structures, and the hybrids are single points there. DD-PBE0 has 1/ε∞ of exact exchange, and HISS is a double range-separated hybrid. Each site is an O that was chosen at random, apart from its cell's others. \"HSE06, relaxed\" is no single point, but has each structure converged again in HSE06. At each charge DFT relaxed starting structures about the site. Where a first round of those gave a form of the wanted sort, with an even number of electrons, a learned potential proposed more. The lowest form of that sort was taken, which needn't be the lowest in the cell. Where hops were searched, it then settled, step by step, into any lower minimum that it reaches with its charge kept, either over less than 0.2 eV or, if that minimum is no hop away, by a way no higher than its lowest hop. The film wasn't annealed about it. Only the ion Cl⁻ was searched, between the film's atoms or in the place of an O that it pushes out. The first starts lay within about 3.5 Å of the chosen O, and were followed wherever they relaxed to. A formation energy has the Fermi level at the same method's conduction edge, counts Cl from ½Cl₂ at rest, and has Kumagai and Oba's correction for a charge's images. A site that has no such form, as one that traps nothing, has no value. At 30 sites of ten such defects in three compositions, r²SCAN's search was repeated with up to twice the starts and other random shakes. Of their 55 forms, 51 kept their energy within 0.05 eV. The other four differed by 0.3 to 0.5 eV (20 to 35% of r²SCAN's mean gap), two each way, so a search can miss a lower form. In cells four times as large, relaxed again in r²SCAN at the lower cutoff and with no new search, 55 formation energies moved by 0.13 eV, and 39 levels by 0.12 (root mean squares; both about 9% of that gap). Those of charged added O, of two holes and of two trapped electrons moved by up to 0.5. At the same structures, 16 r²SCAN levels differed in VASP by 0.04 eV, and 47 formation energies by 0.08 (root mean squares; 3 and 6% of that gap). No energy or level of this defect in an amorphous film was compared with a measurement, so those and their trends with composition are unchecked. In crystals, the enthalpies of making ZnCl₂, GaCl₃ and InCl₃ from their metals' oxides and Cl₂, with O₂ given off, were compared with measured ones, at 298 K and with r²SCAN's harmonic modes. HSE06's were 0.06 eV off for each Cl (a root mean square; 25% of these small enthalpies), within our bar of 0.2 eV, r²SCAN's 28%, DD-PBE0's 24% and HISS's 9%. HSE06's changes between metals were off by 12% of the measured changes, within our bar of 50%. None has dispersion, which would lower these open crystals, so errors may cancel there. HSE06's gap of amorphous InGaZnO₄ is 21% under measured ones, and DD-PBE0's and HISS's are 8 to 9% over."], "members": [{"member": "cell 1, site 100", "note": "Its own metals are GaZn.", "r²SCAN": -0.43, "HSE06": -0.3, "DD-PBE0": -0.76, "HISS": -0.9, "HSE06, relaxed": -0.34}, {"member": "cell 2, site 92", "note": "Its own metals are GaZn. A form of it settled lower while its hops were searched.", "r²SCAN": -1.05, "HSE06": -0.92, "DD-PBE0": -1.37, "HISS": -1.38, "HSE06, relaxed": -0.94}, {"member": "cell 3, site 72", "note": "Its own metals are InGa.", "r²SCAN": -1.02, "HSE06": -0.9, "DD-PBE0": -1.37, "HISS": -1.55, "HSE06, relaxed": -0.94}, {"member": "cell 4, site 88", "note": "Its own metals are Zn3. A form of it settled lower while its hops were searched.", "r²SCAN": -0.9, "HSE06": -0.71, "DD-PBE0": -1.15, "HISS": -1.26, "HSE06, relaxed": -0.73}, {"member": "cell 5, site 91", "note": "Its own metals are Zn2.", "r²SCAN": -1.14, "HSE06": -0.95, "DD-PBE0": -1.4, "HISS": -1.5, "HSE06, relaxed": -0.99}, {"member": "cell 6, site 88", "note": "Its own metals are GaZn2.", "r²SCAN": -0.78, "HSE06": -0.63, "DD-PBE0": -1.07, "HISS": -1.11, "HSE06, relaxed": -0.67}, {"member": "cell 7, site 114", "note": "Its own metals are InGaZn. A form of it settled lower while its hops were searched.", "r²SCAN": -0.93, "HSE06": -0.78, "DD-PBE0": -1.23, "HISS": -1.32, "HSE06, relaxed": -0.79}, {"member": "cell 8, site 93", "note": "Its own metals are InZn.", "r²SCAN": -0.26, "HSE06": 0.04, "DD-PBE0": -0.39, "HISS": -0.4, "HSE06, relaxed": 0.01}], "agreement": {"margin": 0.05, "all methods": {"on_each_member's_sign": {"agree": 7, "disagree": 0, "too_close_to_tell": 1}, "on_each_pair's_order": {"agree": 24, "disagree": 0, "too_close_to_tell": 4}}, "HSE06 against r²SCAN": {"on_each_member's_sign": {"agree": 7, "disagree": 0, "too_close_to_tell": 1}, "on_each_pair's_order": {"agree": 24, "disagree": 0, "too_close_to_tell": 4}, "mean_difference": 0.17, "mean_absolute_difference_as_percent_of_the_mean_size": 20.9, "mean_absolute_difference_in_changes_between_members_as_percent_of_their_mean_size": 17.4}, "DD-PBE0 against r²SCAN": {"on_each_member's_sign": {"agree": 8, "disagree": 0}, "on_each_pair's_order": {"agree": 24, "disagree": 0, "too_close_to_tell": 4}, "mean_difference": -0.279, "mean_absolute_difference_as_percent_of_the_mean_size": 34.3, "mean_absolute_difference_in_changes_between_members_as_percent_of_their_mean_size": 21.3}, "HISS against r²SCAN": {"on_each_member's_sign": {"agree": 8, "disagree": 0}, "on_each_pair's_order": {"agree": 25, "disagree": 0, "too_close_to_tell": 3}, "mean_difference": -0.364, "mean_absolute_difference_as_percent_of_the_mean_size": 44.7, "mean_absolute_difference_in_changes_between_members_as_percent_of_their_mean_size": 36.1}, "HSE06, relaxed against r²SCAN": {"on_each_member's_sign": {"agree": 7, "disagree": 0, "too_close_to_tell": 1}, "on_each_pair's_order": {"agree": 24, "disagree": 0, "too_close_to_tell": 4}, "mean_difference": 0.14, "mean_absolute_difference_as_percent_of_the_mean_size": 17.2, "mean_absolute_difference_in_changes_between_members_as_percent_of_their_mean_size": 18.8}}}, {"quantity": "the barrier of the lowest hop found at charge −1 (Cl moves to another place), in eV", "methods_and_checks": ["Plane-wave PAW DFT in our DFT code, in periodic amorphous cells of about 72 metal atoms that a learned potential quenched and r²SCAN relaxed. r²SCAN found the structures, and the hybrids are single points there. DD-PBE0 has 1/ε∞ of exact exchange, and HISS is a double range-separated hybrid. Each site is an O that was chosen at random, apart from its cell's others. \"HSE06, relaxed\" is no single point, but has each structure converged again in HSE06. At each charge DFT relaxed starting structures about the site. Where a first round of those gave a form of the wanted sort, with an even number of electrons, a learned potential proposed more. The lowest form of that sort was taken, which needn't be the lowest in the cell. Where hops were searched, it then settled, step by step, into any lower minimum that it reaches with its charge kept, either over less than 0.2 eV or, if that minimum is no hop away, by a way no higher than its lowest hop. The film wasn't annealed about it. Only the ion Cl⁻ was searched, between the film's atoms or in the place of an O that it pushes out. The first starts lay within about 3.5 Å of the chosen O, and were followed wherever they relaxed to. A hop moves the defect by over 1.5 Å, or changes which anions are bonded to each other. It keeps its charge all the way, and in r²SCAN has a barrier back of at least 0.15 eV. Ways on which the charge leaves for a band weren't aimed at, and don't count. A move of under 2.5 Å counts only if the ion both loses a metal and gains one. Changing places with an O was hardly searched. A hop may only cross the void that it's in, and leaving that can take several times as much, so the lowest doesn't show how mobile it is. A hop's barrier is r²SCAN's highest saddle over the start, with no zero-point energy or correction for images. Where it has several, those within 0.1 eV of that one were tested too, and some lower ones, as where its prefactor is large. Its rate adds the waiting time over any of them that lengthens the wait by a quarter or more in some method. An untested one may still be the slowest. A rate is along that one way, and counts no time in any minimum but the start. A hop's end may fall further. A single hop may be undone, so these aren't the activation energies of diffusion. A hop is a site's lowest of its sort in r²SCAN, even where the defect would sooner ionise. A site has no value where none of that sort was converged, and may have none where its search suggests a lower one, so those that have one needn't be typical. Nor has it one in a method in which the hop is shallow, with a filled level at its start or a counted saddle over the conduction edge or within 0.3 eV of it. Of a site's hops that end with the same sort of bonds among anions, only the lowest counts, and none does where a lower way was left unjoined. At 14 sites of seven such defects in two compositions, r²SCAN's search was repeated with about twice the starts and paths. Two, of F and Cl in an O's place, found lower starts and hadn't ended. Of the others' 14 lowest barriers, eight stayed within 0.05 eV, and six fell, by 3 to 23%, so a lower hop is often missed. Converged again in cells four times as large, in r²SCAN at the lower cutoff, 13 barriers moved by 0.06 eV (root mean square; 4% of their mean), and one of them by about 20%. Another, which moves 26 atoms, didn't converge there. At the same structures, 94 r²SCAN barriers, none of them O₂'s, differed in VASP by 0.05 eV (root mean square; 4% of their mean), and the oxide ion's by 9%. Against the RPA at the same structures, 131 barriers of F, Cl, N₂ and the oxide ion differed by 8% in r²SCAN, 4% in HSE06, 5% in DD-PBE0 and 14% in HISS (root mean squares, over their mean of 1.3 eV). These defects' prefactors weren't tested, and nor was the harmonic approximation. We know of no measured barrier or rate that is surely this defect's, so these values are unchecked."], "members": [{"member": "cell 1, site 100", "note": "Its own metals are GaZn.", "r²SCAN": 0.5, "HSE06": 0.54, "DD-PBE0": 0.55, "HISS": 0.65, "HSE06, relaxed": 0.54}, {"member": "cell 2, site 92", "note": "Its own metals are GaZn. It starts from a lower form than the first search's, into which it settled.", "r²SCAN": 1.0, "HSE06": 1.0, "DD-PBE0": 1.0, "HISS": 0.98, "HSE06, relaxed": 1.0}, {"member": "cell 3, site 72", "note": "Its own metals are InGa.", "r²SCAN": 1.57, "HSE06": 1.46, "DD-PBE0": 1.43, "HISS": 1.3, "HSE06, relaxed": 1.46}, {"member": "cell 4, site 88", "note": "Its own metals are Zn3. It starts from a lower form than the first search's, into which it settled.", "r²SCAN": 1.8, "HSE06": 1.87, "DD-PBE0": 1.89, "HISS": 1.98, "HSE06, relaxed": 1.87}, {"member": "cell 5, site 91", "note": "Its own metals are Zn2.", "r²SCAN": 1.61, "HSE06": 1.52, "DD-PBE0": 1.5, "HISS": 1.46, "HSE06, relaxed": 1.52}, {"member": "cell 6, site 88", "note": "Its own metals are GaZn2.", "r²SCAN": 0.89, "HSE06": 1.0, "DD-PBE0": 1.01, "HISS": 1.1, "HSE06, relaxed": 1.0}, {"member": "cell 7, site 114", "note": "Its own metals are InGaZn. It starts from a lower form than the first search's, into which it settled.", "r²SCAN": 0.52, "HSE06": 0.45, "DD-PBE0": 0.43, "HISS": 0.33, "HSE06, relaxed": 0.44}, {"member": "cell 8, site 93", "note": "Its own metals are InZn.", "r²SCAN": 1.54, "HSE06": 1.39, "DD-PBE0": 1.38, "HISS": 1.32, "HSE06, relaxed": 1.4}], "agreement": {"margin": 0.05, "all methods": {"on_each_member's_sign": {"agree": 8, "disagree": 0}, "on_each_pair's_order": {"agree": 24, "disagree": 1, "too_close_to_tell": 3}}, "HSE06 against r²SCAN": {"on_each_member's_sign": {"agree": 8, "disagree": 0}, "on_each_pair's_order": {"agree": 24, "disagree": 0, "too_close_to_tell": 4}, "mean_difference": -0.025, "mean_absolute_difference_as_percent_of_the_mean_size": 6.8, "mean_absolute_difference_in_changes_between_members_as_percent_of_their_mean_size": 18.6}, "DD-PBE0 against r²SCAN": {"on_each_member's_sign": {"agree": 8, "disagree": 0}, "on_each_pair's_order": {"agree": 24, "disagree": 0, "too_close_to_tell": 4}, "mean_difference": -0.03, "mean_absolute_difference_as_percent_of_the_mean_size": 8.1, "mean_absolute_difference_in_changes_between_members_as_percent_of_their_mean_size": 21.5}, "HISS against r²SCAN": {"on_each_member's_sign": {"agree": 8, "disagree": 0}, "on_each_pair's_order": {"agree": 24, "disagree": 1, "too_close_to_tell": 3}, "mean_difference": -0.0388, "mean_absolute_difference_as_percent_of_the_mean_size": 14.7, "mean_absolute_difference_in_changes_between_members_as_percent_of_their_mean_size": 38.0}, "HSE06, relaxed against r²SCAN": {"on_each_member's_sign": {"agree": 8, "disagree": 0}, "on_each_pair's_order": {"agree": 24, "disagree": 0, "too_close_to_tell": 4}, "mean_difference": -0.025, "mean_absolute_difference_as_percent_of_the_mean_size": 6.8, "mean_absolute_difference_in_changes_between_members_as_percent_of_their_mean_size": 18.2}}}]}